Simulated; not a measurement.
{"formula": "Ba8FeNb6O24", "space_group": "C2/m", "property": "electronic permittivity and Born charges", "method": {"name": "HSE06 perturbation theory, with the ions held, on the structure from r²SCAN+U (U = 2.5 eV on Fe), in its magnetic order and averaged over that order's domains", "program": "dft", "known_error": "In our tests of HSE06 on 15 magnetic insulators, beside four in which it gave no value or didn't finish, the electronic permittivity was typically 6% from the measured one, and no crystal's mean error was much over 10%, except in two compounds of Eu, whose values were 20 and 51% too high."}, "notes": ["The indices and the reflectance, at normal incidence, hold well below the gap and above the vibrations, and the polarisability is by Clausius and Mossotti's relation. A single permittivity is a mean over directions, and the single index and the reflectance follow from the mean electronic permittivity. The principal indices are listed lowest first, and the birefringence is their spread.", "Tensors have x along a and y in the plane of a and b, and a Born tensor is that of the atom at its site's listed position, with a row for each direction of the field. An element's sites are numbered in the structure's order.", "The remaining notes are on the crystal's structure and ground state.", "In our tests on oxides, the gap in r²SCAN with a U missed measured ones by 0.5 eV on average, and was about as often too wide as too narrow.", "r²SCAN+U can choose the wrong magnetic order, or give one to a crystal that really has none.", "With a U, an order of the d orbitals can distort a crystal far more than it really does."], "caution": "Some of these results are doubtful; see the notes after them.", "structure": {"cell": {"a": 10.062, "b": 5.812, "c": 18.932, "beta": 90.28}, "sites": [["Ba", "4i", 0.0029, 0, 0.8138], ["Ba", "4i", 0.3301, 0, 0.0619], ["Ba", "4i", 0.3329, 0, 0.456], ["Ba", "4i", 0.3351, 0, 0.6821], ["Fe", "2a", 0, 0, 0], ["Nb", "4i", 0.001, 0, 0.6145], ["Nb", "4i", 0.3311, 0, 0.2539], ["Nb", "4i", 0.3362, 0, 0.878], ["O", "4i", 0.1643, 0, 0.5707], ["O", "4i", 0.1669, 0, 0.3075], ["O", "4i", 0.1771, 0, 0.9333], ["O", "4i", 0.4943, 0, 0.1874], ["O", "8j", 0.0809, 0.2453, 0.4294], ["O", "8j", 0.0828, 0.2601, 0.066], ["O", "8j", 0.0869, 0.2539, 0.6925], ["O", "8j", 0.2467, 0.2482, 0.1875]], "relaxed_in": "r²SCAN+U (U = 2.5 eV on Fe)", "starting_structure": "a calculated one from the Open Quantum Materials Database"}, "values": {"electronic_permittivity": 4.5, "refractive_index": 2.12, "principal_refractive_indices": [2.065, 2.144, 2.152], "birefringence": 0.088, "reflectance_below_the_gap": 0.129, "electronic_polarisability_Å3_per_formula_unit": 71.1, "electronic_permittivity_tensor": [[4.63, 0, -0.01], [0, 4.6, 0], [-0.01, 0, 4.26]], "born_charges_e": [{"site": "Ba1", "mean": 2.69, "tensor": [[2.96, 0, 0.01], [0, 2.95, 0], [0.01, 0, 2.14]]}, {"site": "Ba2", "mean": 2.69, "tensor": [[2.69, 0, 0], [0, 2.63, 0], [0.01, 0, 2.75]]}, {"site": "Ba3", "mean": 3.16, "tensor": [[2.9, 0, -0.01], [0, 2.9, 0], [0, 0, 3.69]]}, {"site": "Ba4", "mean": 2.79, "tensor": [[2.9, 0, 0.01], [0, 2.9, 0], [0, 0, 2.56]]}, {"site": "Fe", "mean": 2.67, "tensor": [[2.59, 0, 0.26], [0, 2.89, 0], [0.21, 0, 2.55]]}, {"site": "Nb1", "mean": 5.9, "tensor": [[6.34, 0, -0.03], [0, 6.33, 0], [-0.02, 0, 5.02]]}, {"site": "Nb2", "mean": 7.22, "tensor": [[7.63, 0, -0.05], [0, 7.64, 0], [-0.04, 0, 6.39]]}, {"site": "Nb3", "mean": 6.76, "tensor": [[7.17, 0, 0.09], [0, 7.12, 0], [0.09, 0, 5.99]]}, {"site": "O1", "mean": -2.46, "tensor": [[-3.47, 0, 0.75], [0, -1.66, 0], [0.84, 0, -2.26]]}, {"site": "O2", "mean": -2.85, "tensor": [[-4.14, 0, 1.54], [0, -1.81, 0], [1.42, 0, -2.61]]}, {"site": "O3", "mean": -2.53, "tensor": [[-3.42, 0, 0.99], [0, -1.94, 0], [0.82, 0, -2.22]]}, {"site": "O4", "mean": -2.99, "tensor": [[-4.27, 0, 1.71], [0, -1.91, 0], [1.52, 0, -2.78]]}, {"site": "O5", "mean": -2.46, "tensor": [[-2.11, -0.77, -0.37], [-0.78, -3.01, -0.65], [-0.41, -0.72, -2.25]]}, {"site": "O6", "mean": -2.58, "tensor": [[-2.33, -0.73, -0.58], [-0.67, -3.04, -0.84], [-0.51, -0.77, -2.38]]}, {"site": "O7", "mean": -2.83, "tensor": [[-2.37, -0.99, -0.76], [-1.0, -3.54, -1.33], [-0.7, -1.22, -2.58]]}, {"site": "O8", "mean": -2.99, "tensor": [[-2.5, 1.01, -0.87], [1.03, -3.7, 1.51], [-0.76, 1.32, -2.77]]}]}, "ground_state": {"method": "r²SCAN+U", "program": "dft", "energy_above_hull_meV_per_atom": 0, "magnetic_order": "antiferromagnetic"}, "notes_on_the_results": {"notes": ["Those differ slightly, which adds to the error of any difference between the runs, and can by itself fail a check.", "The field's k-mesh was a little too coarse. So HSE06's response is corrected by half of the change that PBEsol+U shows from that mesh to a converged one, since HSE06's electronic permittivity changed by about that share in our tests. Uncorrected, the mean electronic permittivity is 4.49.", "The structure's stability wasn't tested in HSE06. In r²SCAN+U a vibration at Γ is imaginary, at 223i cm⁻¹.", "The remaining notes are on the crystal's structure and ground state.", "The crystal's structure is within 0.1 Å of space group P-3m1.", "The crystal's relaxation began in space group P-3m1 with 39 atoms in the primitive cell, and didn't keep that symmetry."]}, "run_times": {"this_property": ["HSE06 single point (78 atoms, 6 k-points, spin-polarised): 2.3 h on 16 vCPUs (AMD EPYC).", "HSE06 DFPT permittivity and Born charges with their ground state (78 atoms, 6 k-points, spin-polarised): 8.9 h on 32 vCPUs (AMD EPYC).", "PBEsol+U single point, 3 runs (78 atoms, spin-polarised): from 24 s (8 k-points) to 57 s (32 k-points) on 16 vCPUs (AMD EPYC), summing to 1.8 min.", "PBEsol+U search for the lowest filling of the orbitals (78 atoms, 4 k-points, spin-polarised, light settings): 2.1 min on 16 vCPUs (AMD EPYC).", "PBEsol+U single point with band energies, 3 runs (78 atoms, 32 k-points, spin-polarised): from 2.2 min (bands at 15 k-points) to 4.5 min (bands at 48 k-points) on 16 vCPUs (Intel Xeon), summing to 10 min.", "PBEsol+U DFPT permittivity and Born charges with their ground state (78 atoms, 6 k-points, spin-polarised): 43 min on 16 vCPUs (Intel Xeon).", "PBEsol+U DFPT permittivity and Born charges with their ground state (78 atoms, 18 k-points, further k-points of its own for the field's response, spin-polarised): 36 min on 16 vCPUs (Intel Xeon).", "Together these used 345 vCPU-hours."]}}